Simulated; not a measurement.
{"formula": "Ba3VNbO8", "space_group": "R-3m", "property": "random alloy", "of": {"alloy": "Ba3(V1-xNbx)2O8", "x": 0.5}, "method": {"name": "r²SCAN on a special quasirandom cell of 130 atoms, at 0 K and without the entropy of mixing; the gap is HSE06's without spin–orbit coupling, self-consistent on one k-point, plus what a dense mesh adds in the end members, and with degenerate band edges averaged", "program": "The DFT code, and icet 4.0 for the arrangement"}, "notes": ["In our tests two codes' mixing energies differed by up to 1.3 meV per atom, which here would be 0.03 eV in the interaction parameter.", "The distances are means over each shared site's 4 nearest atoms.", "The formation energy is relative to bcc Ba, bcc Nb, bcc V and O₂ molecules.", "Our list of phases has no other structure of this formula, so none was compared.", "Coordinates of k are in the reciprocal axes of the conventional cell."], "caution": "Some of these results are doubtful; see the notes after them.", "structure": {"cell": {"a": 5.927, "c": 21.328}, "sites": [["Ba", "3a", 0, 0, 0], ["Ba", "6c", 0, 0, 0.2025], [{"V": 0.5, "Nb": 0.5}, "6c", 0, 0, 0.4063], ["O", "6c", 0, 0, 0.3238], ["O", "18h", 0.1635, 0.8365, 0.5656]], "relaxed_in": "r²SCAN", "starting_structure": "one between the relaxed Ba3V2O8 and Ba3Nb2O8, both begun in the structure of Ba3V2O8, which is a measured one from the Crystallography Open Database"}, "values": {"band_gap_eV": 5.52, "band_gap_with_spin_orbit_eV": 5.52, "gap_type": null, "bowing_at_this_x_eV": null, "end_members_gaps_in_this_structure_eV": {"Ba3V2O8": 5.38, "Ba3Nb2O8": 6.14}, "mixing_energy_meV_per_atom": 3.5, "interaction_parameter_eV_per_shared_site": 0.09, "formation_energy_eV_per_atom": -3.15, "density_g_per_cm3": 5.25, "volume_Å3_per_atom": 16.64, "volume_above_vegards_law_percent": -0.1, "mean_nearest_neighbour_distances_Å": {"V–O": 1.71, "Nb–O": 1.85}}, "ground_state": {"method": "r²SCAN", "program": "dft", "energy_above_hull_meV_per_atom": 15}, "notes_on_the_results": {"notes": ["The conduction bottom has only 48% of its weight at zone-boundary point k = (0.5, 0, 0.5), unlike an end member's, so the gap counts as neither direct nor indirect. It may be narrower in a larger cell.", "The bowing has no value, since a band edge is unlike the end members'. Taken as they stand, the gaps would give 1.82 eV.", "That figure is of the gap from zone-boundary point k = (0, 0.5, 1) to zone-boundary point k = (0.5, 0, 0.5), which is 5.49 eV in Ba3V2O8 and 6.46 in Ba3Nb2O8.", "By a learned potential, Ba3Nb2O8 would distort in this structure and gain 2 meV per atom. Its energy and volume leave that out, while the alloy's cell was free to distort, so the mixing energy may be too low, and the departure from Vegard's law may be the distortion's.", "Among measured and predicted phases the hull is of Ba3V2O8 (R-3m), Ba5Nb4O15 (P-3m1) and Ba4Nb2O9 (P6_3/m), and lies 12 meV per atom below the end members in this structure, from which the mixing energy is taken.", "The structure is the supercell's average, in Ba3V2O8's symmetry, and the atoms lie up to 0.36 Å from its sites. A learned potential took the relaxation's first steps, and DFT finished it."], "on_the_method": {"known_error": "In our tests on 35 oxides of early transition metals to which it gave over 4 eV, HSE06's gap was always wider than the measured one, mostly an edge of absorption, by 1.0 eV on average."}}, "run_times": {"this_property": ["r²SCAN single point, 7 runs (13 atoms): from 4 s (196 k-points) to 12 s (80 k-points) on 4 vCPUs, summing to 69 s.", "r²SCAN relaxation, 3 runs (13 atoms): from 11 s to 17 s (both of those: 50 k-points, 6 steps) on 4 vCPUs, summing to 40 s.", "r²SCAN relaxation (130 atoms, 2×2×2 k-mesh, 7 steps): 5.1 min on 16 vCPUs (AMD EPYC).", "r²SCAN single point with band energies, 7 runs (13 atoms): from 5 s (10 k-points, bands at 5 k-points) to 27 s (4×4×4 k-mesh, bands at 49 k-points) on 4 vCPUs, summing to 95 s.", "r²SCAN single point with band energies (130 atoms, 1 k-point, bands at 11 k-points): 77 s on 16 vCPUs (AMD EPYC).", "The learned potential PET-MAD, first guess at the structure, which DFT may not use (13 atoms): 16 s on 4 vCPUs (AMD EPYC).", "The learned potential PET-MAD, relaxations of the shaken end members, with the choice of their supercell (130 atoms): 2.7 min on 4 vCPUs (Intel Xeon).", "HSE06 single point with band energies, 4 runs (13 atoms, bands at 5 k-points): from 15 s (25 k-points) to 32 s (10 k-points) on 16 vCPUs (AMD EPYC), summing to 99 s.", "icet and the learned potential PET-MAD, search for a special quasirandom structure, and its relaxation to start DFT from (130 atoms): 2.3 min on 4 vCPUs (Intel Xeon).", "r²SCAN+SOC single point with band energies, 2 runs (13 atoms, 10 k-points, bands at 5 k-points): 14 to 15 s each on 4 vCPUs (AMD EPYC).", "HSE06 single point with unfolded bands (130 atoms, 1 k-point, bands at 5 k-points): 40 min on 32 vCPUs (AMD EPYC).", "Together these used 24 vCPU-hours.", "Its runs, timed or not, include those on its pure end members."]}}